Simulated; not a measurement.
{"formula": "C20H20Cl4CuN14", "space_group": "P-1", "property": "Bader charges", "method": {"name": "r²SCAN+rVV10, with Bader's analysis of the density", "program": "our DFT code", "known_error": "In our tests on over 100 crystals, our DFT code's and VASP's mean charges of an element differed by 0.01 e in the median, and by about 0.3 e at most, in perchlorates, where our DFT code's match a calculation with all the electrons."}, "notes": ["Sites are numbered by element in the order of the structure's list, and are given only where an element's atoms differ by 0.05 e or more.", "A Bader charge is not an oxidation state: in a salt it's usually smaller, and in an alloy it also counts how the atoms share the space.", "Our own script averages the atoms' charges, and gives any maximum of the density on a bond between two like atoms of a non-metal or metalloid to those atoms.", "The remaining notes are on the crystal's structure and ground state.", "Without a U, the gap in r²SCAN+rVV10 of a compound with moments on an open d shell can be several times too narrow.", "r²SCAN+rVV10 can choose the wrong magnetic order, or give one to a crystal that really has none."], "caution": "The crystal's structure or ground state is in some doubt; see the notes after the results.", "values": {"mean_charges_e": {"Cu": 1.04, "C": 0.52, "N": -0.9, "H": 0.14, "Cl": -0.41}, "charges_of_unlike_sites_e": {"C1": 1.57, "C2": 0.51, "C3": -0.01, "C4": 0.97, "C5": 0.54, "C6": 0.37, "C7": 0.06, "C8": 1.24, "C9": -0.01, "C10": -0.01, "N1": -0.59, "N2": -1.29, "N3": -0.57, "N4": -1.32, "N5": -0.61, "N6": -1.36, "N7": -0.58, "H1": 0.12, "H2": 0.51, "H3": 0.1, "H4": 0.13, "H5": 0.11, "H6": 0.08, "H7": 0.09, "H8": 0.08, "H9": 0.11, "H10": 0.08, "Cl1": -0.66, "Cl2": -0.17}, "mean_basin_volumes_Å3": {"Cu": 10.8, "C": 9.1, "N": 14.6, "H": 5.8, "Cl": 31.2}}, "structure": {"cell": {"a": 8.109, "b": 8.634, "c": 10.197, "alpha": 83.22, "beta": 67.47, "gamma": 80.01}, "sites": [["Cu", "1a", 0, 0, 0], ["C", "2i", 0.0109, 0.9749, 0.6816], ["C", "2i", 0.099, 0.3068, 0.8958], ["C", "2i", 0.1875, 0.4369, 0.8704], ["C", "2i", 0.2366, 0.517, 0.3159], ["C", "2i", 0.249, 0.1802, 0.0398], ["C", "2i", 0.284, 0.0375, 0.1304], ["C", "2i", 0.2615, 0.3904, 0.4145], ["C", "2i", 0.2948, 0.8516, 0.4921], ["C", "2i", 0.3119, 0.4368, 0.9333], ["C", "2i", 0.3429, 0.3068, 0.0186], ["N", "2i", 0.0225, 0.8213, 0.6608], ["N", "2i", 0.127, 0.9593, 0.2078], ["N", "2i", 0.1243, 0.0726, 0.5923], ["N", "2i", 0.1294, 0.181, 0.9782], ["N", "2i", 0.1715, 0.758, 0.5634], ["N", "2i", 0.2195, 0.6201, 0.2372], ["N", "2i", 0.2705, 0.0083, 0.495], ["H", "2i", -0.0026, 0.3038, 0.852], ["H", "2i", 0.151, 0.8388, 0.2149], ["H", "2i", 0.1561, 0.5375, 0.8054], ["H", "2i", 0.143, 0.3295, 0.4601], ["H", "2i", 0.2828, 0.4396, 0.4996], ["H", "2i", 0.3423, 0.071, 0.2019], ["H", "2i", 0.3793, 0.5389, 0.9183], ["H", "2i", 0.382, 0.9494, 0.0615], ["H", "2i", 0.3782, 0.3047, 0.3613], ["H", "2i", 0.4385, 0.3009, 0.0703], ["Cl", "2i", 0.2675, 0.8583, 0.857], ["Cl", "2i", 0.494, 0.7681, 0.3715]], "relaxed_in": "r²SCAN+rVV10", "starting_structure": "a measured one from the Crystallography Open Database"}, "ground_state": {"method": "r²SCAN+rVV10", "program": "our DFT code", "energy_above_hull_meV_per_atom": 352, "magnetic_order": "ferromagnetic", "kind_of_order_is_decided_in_this_method": false}, "notes_on_the_results": {"notes": ["The remaining notes are on the crystal's structure and ground state.", "The magnetic order is undecided, since the lowest states are too close to rank with confidence. The spins lie 8.1 Å or more apart and hardly couple, so they would be paramagnetic at all but the lowest temperatures."]}, "run_times": {"this_property": ["Our DFT code, r²SCAN+rVV10 single point with Bader charges (59 atoms, 72 k-points, spin-polarised): 2.5 min on 16 vCPUs (AMD EPYC)."]}}